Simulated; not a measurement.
{"formula": "ZrAuSn2", "space_group": "P4/nmm", "property": "Mössbauer parameters", "of": {"nucleus": "197Au"}, "method": {"name": "r²SCAN", "program": "dft", "known_error": "Those of linear gold(I) were 11 to 38% too small, and those of square-planar gold(III) up to 1.9 mm/s off, most of all where the measured one is near zero."}, "notes": ["Spin–orbit coupling is left out, which can move the gradients at and beside Au and Sn. In our tests it moved some heavy elements' by next to nothing, and Bi's in Bi₂Se₃ by over half.", "The remaining notes are on the crystal's structure and ground state.", "r²SCAN puts grey tin, the reference for Sn, about 0.1 eV per atom too far below white tin, the metal (against the real difference in Mehl et al., arXiv:2010.07168). So a metal's formation energy can be about 0.1 eV too high for each Sn atom, as our fit to measured intermetallics also finds, with a wide scatter. That changes its energy above the hull only where elemental Sn is a competing phase."], "structure": {"origin_choice": 2, "cell": {"a": 4.225, "c": 9.636}, "sites": [["Zr", "2c", 0.25, 0.25, 0.2593], ["Au", "2a", 0.75, 0.25, 0], ["Sn", "2b", 0.75, 0.25, 0.5], ["Sn", "2c", 0.25, 0.25, 0.8023]], "relaxed_in": "r²SCAN", "starting_structure": "a calculated one from the Open Quantum Materials Database"}, "values": {"sites": {"Au": {"isomer_shift_mm_per_s": null, "quadrupole_splitting_mm_per_s": -0.24, "Vzz_1e21_V_per_m2": -2.27, "asymmetry": 0, "Vzz_axis": "along c"}}}, "ground_state": {"method": "r²SCAN", "program": "dft", "energy_above_hull_meV_per_atom": 59, "magnetic_order": "none"}, "notes_on_the_results": {"notes": ["The parameters are for atoms at rest. Velocities are for the γ ray of 77.3 keV. The splitting has the sign of eQVzz, for the ground level's tabulated quadrupole moment Q of +547 mb (Stone, IAEA, INDC(NDS)-0833, 2021).", "At Au the isomer shift comes out as +1.29 mm/s.", "By Löwdin's projections in the DFT code, Au's d orbitals hold 9.67 electrons, and dxy + dx²−y² − (dxz + dyz)/2 − dz² is +0.04, with z along the axis of Vzz. These counts move charge from anions to cations, so they compare only between sites with like neighbours, and to about 0.03 electron. A positive imbalance makes Vzz more positive, but uneven p orbitals, which aren't counted, often outweigh it.", "The isomer shift is against a source in Pt, from the density at the nucleus by a straight line that is fitted to the measured shifts of 12 sites. It misses those by nearly a fifth of their range, so the shift isn't given as a value."]}, "run_times": {"this_property": ["r²SCAN single point with electric field gradients (8 atoms, 2,352 k-points): 2.0 min on 4 vCPUs (Intel Xeon).", "r²SCAN single point with electric field gradients on a coarser k-mesh as a check (8 atoms, 1,152 k-points): 74 s on 4 vCPUs (Intel Xeon).", "r²SCAN single point (8 atoms, 576 k-points): 19 s on 4 vCPUs (AMD EPYC).", "Together these used 14 vCPU-minutes."]}}